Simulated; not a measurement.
{"formula": "Mo4Mn2Zn3C3", "space_group": "C2/c", "property": "magnetic ground state among collinear orders", "method": {"name": "r²SCAN", "program": "dft", "known_error": "On metals of V to Ni other than oxides and halides in our tests, it told rightly whether a magnet has a net moment or is an antiferromagnet in 82 of 96, made strong magnets' net moments 14% too large on average, and gave moments to 13 of 22 that have no magnetic order. Its competing phases and elements may have used any of our builds. Put on one zero, their energies agreed within 0.13 meV per atom in nine of ten, but about one magnetic run in fifty ended in another state."}, "notes": ["The moments are spins alone, and a site's is that within a sphere whose radius is about 0.4 of its atom's shortest bond.", "A label such as Mo1 counts that element's sites, in the structure's order.", "Moments that are too large can reverse the polarisation's sign, as they do in iron.", "In our tests r²SCAN made most magnetic metals' net moments too large, a few by over half. A weak moment can be several times too large, and even a large one may not be real."], "caution": "Some of these results are doubtful; see the notes after them.", "values": {"magnetic_order": "ferromagnetic", "kind_of_order_is_decided_in_this_method": true, "net_moment_μB_per_formula_unit": 5.26, "magnetisation_T": 0.4, "site_moments_μB": {"Mo1": -0.04, "Mo2": -0.04, "Mn": 2.82, "Zn1": -0.05, "Zn2": -0.06, "C1": -0.06, "C2": -0.07}, "spin_polarisation_at_fermi_level_percent": -16, "list_of_orders": [{"order": "parallel spins", "energy_meV_per_magnetic_atom": 0}, {"order": "spins opposed in all of the Mn–Mn pairs at 2.90 Å, none at 4.11 Å and none at 4.30 Å", "energy_meV_per_magnetic_atom": 65}, {"order": "spins opposed in all of the Mn–Mn pairs at 2.90 Å, all at 4.11 Å and none at 4.30 Å", "energy_meV_per_magnetic_atom": 76}, {"order": "spins opposed in none of the Mn–Mn pairs at 2.90 Å, none at 4.11 Å and all at 4.30 Å", "energy_meV_per_magnetic_atom": 78}]}, "structure": {"cell": {"a": 8.935, "b": 5.158, "c": 13.564, "beta": 102.91}, "sites": [["Mo", "8f", 0.1123, 0.0841, 0.0875], ["Mo", "8f", 0.2209, 0.0844, 0.4125], ["Mn", "8f", 0.0555, 0.4151, 0.9126], ["Zn", "4e", 0, 0.9044, 0.25], ["Zn", "8f", 0.1595, 0.4237, 0.2496], ["C", "4c", 0.25, 0.25, 0], ["C", "8f", 0.0815, 0.2552, 0.5001]], "relaxed_in": "r²SCAN", "starting_structure": "a calculated one from the Open Quantum Materials Database"}, "ground_state": {"method": "r²SCAN", "program": "dft", "energy_above_hull_meV_per_atom": 98}, "notes_on_the_results": {"notes": ["By their coarse meshes of k-points, the list's energies can be several meV off.", "The polarisation is averaged over about 0.1 eV, and is negative since it favours the minority spin.", "This is the lowest state found from 12 collinear starts. The list's distances and energies, per Mn, are from rougher runs with fewer k-points, on the structure relaxed from parallel spins. With the two compared states relaxed and with the full k-points, the best other state lies 53 meV per Mn higher. The list leaves out further states, from +125 up."]}}